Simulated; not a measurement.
{"formula": "Pb2HgCrO6", "space_group": "P-1", "property": "infrared spectrum", "method": {"name": "r²SCAN+rVV10, from the harmonic vibrations at Γ and the Born charges, with the response to a field in r²SCAN", "program": "dft", "known_error": "In our tests of r²SCAN on 200 measured infrared and Raman lines of 41 crystals, half of the frequencies were within 1.6% and nine in ten within 7%, soft ones worst, but no intensity was compared with a measurement."}, "notes": ["By symmetry, the optical modes are 30Ag, seen in Raman spectra alone; and 27Au, seen in infrared spectra alone.", "Only a few kinds of bond are examined in naming a mode's motion, so it may also stretch others.", "The lines are at their harmonic, transverse frequencies. Stability away from Γ wasn't calculated. Intensities are areas, averaged over directions and for a mole of the formula as it's written. A relative one has the largest as 100, and is null where symmetry forbids the line. Only the main shares of the kinetic energy are given.", "The values leave out spin–orbit coupling.", "The remaining notes are on the crystal's structure and ground state.", "The gap in r²SCAN+rVV10 is typically 20 to 30% too narrow, by our tests."], "structure": {"cell": {"a": 6.474, "b": 7.152, "c": 7.609, "alpha": 91.83, "beta": 92.36, "gamma": 111.58}, "sites": [["Pb", "2i", 0.1787, 0.2487, 0.3932], ["Pb", "2i", 0.221, 0.2453, 0.8657], ["Hg", "2i", 0.3134, 0.7999, 0.3669], ["Cr", "2i", 0.2995, 0.7351, 0.8519], ["O", "2i", 0.0537, 0.8906, 0.3678], ["O", "2i", 0.1622, 0.8898, 0.8701], ["O", "2i", 0.1584, 0.5501, 0.7097], ["O", "2i", 0.326, 0.6379, 0.0395], ["O", "2i", 0.4181, 0.2735, 0.625], ["O", "2i", 0.45, 0.1482, 0.2163]], "relaxed_in": "r²SCAN+rVV10", "starting_structure": "a measured one from the Crystallography Open Database"}, "values": {"infrared_active_lines": 27, "strongest_line_cm-1": 854, "its_intensity_km_per_mol": 1216, "total_intensity_km_per_mol": 6620, "highest_polar_longitudinal_frequency_cm-1": 943, "lines": [{"frequency_cm-1": 28, "symmetry": "Ag", "relative_intensity": null, "raman_active": true, "kinetic_energy": "Pb 56%, Hg 25%"}, {"frequency_cm-1": 41, "symmetry": "Ag", "relative_intensity": null, "raman_active": true, "kinetic_energy": "Pb 63%, Hg 31%"}, {"frequency_cm-1": 46, "symmetry": "Ag", "relative_intensity": null, "raman_active": true, "kinetic_energy": "Hg 40%, Pb 39%, O 17%"}, {"frequency_cm-1": 54, "symmetry": "Au", "relative_intensity": 2, "raman_active": false, "kinetic_energy": "Pb 76%"}, {"frequency_cm-1": 57, "symmetry": "Au", "relative_intensity": 0, "raman_active": false, "kinetic_energy": "Pb 84%"}, {"frequency_cm-1": 58, "symmetry": "Ag", "relative_intensity": null, "raman_active": true, "kinetic_energy": "Pb 88%"}, {"frequency_cm-1": 66, "symmetry": "Ag", "relative_intensity": null, "raman_active": true, "kinetic_energy": "Pb 60%, O 22%"}, {"frequency_cm-1": 67, "symmetry": "Au", "relative_intensity": 1, "raman_active": false, "kinetic_energy": "Hg 62%, Pb 32%"}, {"frequency_cm-1": 72, "symmetry": "Ag", "relative_intensity": null, "raman_active": true, "kinetic_energy": "Hg 62%, Pb 27%"}, {"frequency_cm-1": 77, "symmetry": "Au", "relative_intensity": 4, "raman_active": false, "kinetic_energy": "Pb 51%, Hg 23%, O 17%"}, {"frequency_cm-1": 79, "symmetry": "Ag", "relative_intensity": null, "raman_active": true, "kinetic_energy": "Pb 50%, Hg 37%"}, {"frequency_cm-1": 86, "symmetry": "Ag", "relative_intensity": null, "raman_active": true, "kinetic_energy": "O 63%, Pb 21%"}, {"frequency_cm-1": 91, "symmetry": "Au", "relative_intensity": 8, "raman_active": false, "kinetic_energy": "O 45%, Cr 23%, Pb 17%", "motion": "shifts CrO₄ groups"}, {"frequency_cm-1": 95, "symmetry": "Au", "relative_intensity": 7, "raman_active": false, "kinetic_energy": "O 49%, Cr 25%, Hg 23%", "motion": "shifts CrO₄ groups"}, {"frequency_cm-1": 102, "symmetry": "Ag", "relative_intensity": null, "raman_active": true, "kinetic_energy": "O 56%, Cr 25%, Pb 15%", "motion": "shifts CrO₄ groups"}, {"frequency_cm-1": 108, "symmetry": "Ag", "relative_intensity": null, "raman_active": true, "kinetic_energy": "O 43%, Cr 26%, Pb 18%", "motion": "shifts CrO₄ groups"}, {"frequency_cm-1": 112, "symmetry": "Au", "relative_intensity": 8, "raman_active": false, "kinetic_energy": "O 82%", "motion": "turns CrO₄ groups"}, {"frequency_cm-1": 116, "symmetry": "Au", "relative_intensity": 1, "raman_active": false, "kinetic_energy": "Pb 54%, O 34%"}, {"frequency_cm-1": 118, "symmetry": "Ag", "relative_intensity": null, "raman_active": true, "kinetic_energy": "Pb 60%, Hg 22%, O 16%"}, {"frequency_cm-1": 121, "symmetry": "Au", "relative_intensity": 15, "raman_active": false, "kinetic_energy": "O 52%, Cr 23%, Pb 23%"}, {"frequency_cm-1": 123, "symmetry": "Ag", "relative_intensity": null, "raman_active": true, "kinetic_energy": "O 48%, Cr 29%, Pb 18%", "motion": "shifts CrO₄ groups"}, {"frequency_cm-1": 127, "symmetry": "Ag", "relative_intensity": null, "raman_active": true, "kinetic_energy": "O 64%, Pb 20%"}, {"frequency_cm-1": 128, "symmetry": "Au", "relative_intensity": 6, "raman_active": false, "kinetic_energy": "O 56%, Pb 30%"}, {"frequency_cm-1": 135, "symmetry": "Ag", "relative_intensity": null, "raman_active": true, "kinetic_energy": "Pb 44%, O 42%"}, {"frequency_cm-1": 141, "symmetry": "Au", "relative_intensity": 8, "raman_active": false, "kinetic_energy": "Hg 33%, Pb 33%, O 33%"}, {"frequency_cm-1": 158, "symmetry": "Ag", "relative_intensity": null, "raman_active": true, "kinetic_energy": "O 89%", "motion": "turns CrO₄ groups"}, {"frequency_cm-1": 162, "symmetry": "Au", "relative_intensity": 8, "raman_active": false, "kinetic_energy": "O 86%", "motion": "turns CrO₄ groups"}, {"frequency_cm-1": 184, "symmetry": "Au", "relative_intensity": 4, "raman_active": false, "kinetic_energy": "O 79%"}, {"frequency_cm-1": 199, "symmetry": "Ag", "relative_intensity": null, "raman_active": true, "kinetic_energy": "O 80%"}, {"frequency_cm-1": 283, "symmetry": "Au", "relative_intensity": 10, "raman_active": false, "kinetic_energy": "O 98%"}, {"frequency_cm-1": 301, "symmetry": "Ag", "relative_intensity": null, "raman_active": true, "kinetic_energy": "O 98%"}, {"frequency_cm-1": 333, "symmetry": "Au", "relative_intensity": 24, "raman_active": false, "kinetic_energy": "O 98%"}, {"frequency_cm-1": 337, "symmetry": "Ag", "relative_intensity": null, "raman_active": true, "kinetic_energy": "O 99%", "motion": "bends CrO₄ groups"}, {"frequency_cm-1": 339, "symmetry": "Au", "relative_intensity": 1, "raman_active": false, "kinetic_energy": "O 97%", "motion": "bends CrO₄ groups"}, {"frequency_cm-1": 345, "symmetry": "Ag", "relative_intensity": null, "raman_active": true, "kinetic_energy": "O 97%"}, {"frequency_cm-1": 358, "symmetry": "Ag", "relative_intensity": null, "raman_active": true, "kinetic_energy": "O 98%", "motion": "bends CrO₄ groups"}, {"frequency_cm-1": 363, "symmetry": "Au", "relative_intensity": 7, "raman_active": false, "kinetic_energy": "O 86%", "motion": "bends CrO₄ groups"}, {"frequency_cm-1": 379, "symmetry": "Ag", "relative_intensity": null, "raman_active": true, "kinetic_energy": "O 82%, Cr 17%", "motion": "bends CrO₄ groups"}, {"frequency_cm-1": 379, "symmetry": "Au", "relative_intensity": 2, "raman_active": false, "kinetic_energy": "O 88%", "motion": "bends CrO₄ groups"}, {"frequency_cm-1": 382, "symmetry": "Au", "relative_intensity": 10, "raman_active": false, "kinetic_energy": "O 84%, Cr 16%", "motion": "bends CrO₄ groups"}, {"frequency_cm-1": 387, "symmetry": "Ag", "relative_intensity": null, "raman_active": true, "kinetic_energy": "O 81%, Cr 19%", "motion": "bends CrO₄ groups"}, {"frequency_cm-1": 398, "symmetry": "Ag", "relative_intensity": null, "raman_active": true, "kinetic_energy": "O 81%, Cr 19%", "motion": "bends CrO₄ groups"}, {"frequency_cm-1": 402, "symmetry": "Au", "relative_intensity": 7, "raman_active": false, "kinetic_energy": "O 79%, Cr 20%", "motion": "bends CrO₄ groups"}, {"frequency_cm-1": 422, "symmetry": "Au", "relative_intensity": 37, "raman_active": false, "kinetic_energy": "O 94%"}, {"frequency_cm-1": 429, "symmetry": "Ag", "relative_intensity": null, "raman_active": true, "kinetic_energy": "O 95%"}, {"frequency_cm-1": 565, "symmetry": "Au", "relative_intensity": 45, "raman_active": false, "kinetic_energy": "O 94%", "motion": "stretches Hg–O"}, {"frequency_cm-1": 582, "symmetry": "Ag", "relative_intensity": null, "raman_active": true, "kinetic_energy": "O 94%", "motion": "stretches Hg–O"}, {"frequency_cm-1": 622, "symmetry": "Ag", "relative_intensity": null, "raman_active": true, "kinetic_energy": "O 95%", "motion": "stretches Hg–O"}, {"frequency_cm-1": 624, "symmetry": "Au", "relative_intensity": 50, "raman_active": false, "kinetic_energy": "O 95%", "motion": "stretches Hg–O"}, {"frequency_cm-1": 854, "symmetry": "Au", "relative_intensity": 100, "raman_active": false, "kinetic_energy": "O 71%, Cr 29%", "motion": "stretches Cr–O antisymmetrically"}, {"frequency_cm-1": 856, "symmetry": "Ag", "relative_intensity": null, "raman_active": true, "kinetic_energy": "O 72%, Cr 28%", "motion": "stretches Cr–O antisymmetrically"}, {"frequency_cm-1": 891, "symmetry": "Ag", "relative_intensity": null, "raman_active": true, "kinetic_energy": "O 67%, Cr 33%", "motion": "stretches Cr–O antisymmetrically"}, {"frequency_cm-1": 893, "symmetry": "Au", "relative_intensity": 66, "raman_active": false, "kinetic_energy": "O 70%, Cr 30%", "motion": "stretches Cr–O antisymmetrically"}, {"frequency_cm-1": 899, "symmetry": "Au", "relative_intensity": 47, "raman_active": false, "kinetic_energy": "O 84%, Cr 16%", "motion": "stretches Cr–O"}, {"frequency_cm-1": 902, "symmetry": "Ag", "relative_intensity": null, "raman_active": true, "kinetic_energy": "O 88%", "motion": "stretches Cr–O"}, {"frequency_cm-1": 908, "symmetry": "Ag", "relative_intensity": null, "raman_active": true, "kinetic_energy": "O 68%, Cr 32%", "motion": "stretches Cr–O antisymmetrically"}, {"frequency_cm-1": 910, "symmetry": "Au", "relative_intensity": 65, "raman_active": false, "kinetic_energy": "O 70%, Cr 30%", "motion": "stretches Cr–O antisymmetrically"}]}, "ground_state": {"method": "r²SCAN+rVV10", "program": "dft", "energy_above_hull_meV_per_atom": 0, "magnetic_order": "none"}, "notes_on_the_results": {"notes": ["The Born charges, as means over directions and each element's atoms, are 3.23 for Pb, 1.90 for Hg, 3.11 for Cr and −1.91 for O. A line's dipole needn't follow from the mean Born charges, since their principal values run from 1.10 to 3.26 for Hg and from −4.42 to −0.55 for O."]}, "run_times": {"this_property": ["r²SCAN+rVV10 finite-difference Γ-point phonons with their ground state (20 atoms, 48 k-points): 6.2 min on 16 vCPUs (AMD EPYC).", "r²SCAN DFPT permittivity and Born charges with their ground state (20 atoms, 48 k-points, further k-points of its own for the field's response): 33 s on 16 vCPUs (AMD EPYC).", "Together these used 1.8 vCPU-hours."]}}